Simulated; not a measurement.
{"guest": "F", "face": "Pd(111)", "about": "F in place of Pd, from the face inwards. That bears on whether it gathers at the face of a growing film of Pd, or is buried in it.", "method": "Plane-wave PAW DFT in VASP 6.6.1, with its usual datasets at 450 eV. rev-vdW-DF2 made the structures, from the proposals of the learned potential PET-MAD. RPBE, BEEF-vdW and r²SCAN+rVV10 are single points on those, with all lengths scaled to each one's own lattice. The face is an ideal one, in a small cell with no other defect, and energies are electronic unless they say otherwise. The slab is Pd54, 11.3 Å thick with its lowest 18 atoms held, in a cell of 0.60 nm² by 24.8 Å. Its k-mesh is 3×3 for structures and 4×4 shifted for energies, which are extrapolated from a Gaussian smearing of 0.2 eV, and have a dipole correction. The slab's runs have no spin, and each state was tested for a magnet from one start in rev-vdW-DF2. Against rev-vdW-DF2's, lengths are +1.8% in RPBE, +1.8% in BEEF-vdW, -0.3% in r²SCAN+rVV10. The guest is counted from HF less ½ H2, in the gas, and the atom that it replaces from solid Pd.", "search": "One Pd atom was replaced in each of 3 of its planes. At each site, PET-MAD relaxed 32 starts up to 1.5 Å off the site, and DFT the lowest one or two that stayed within 2.4 Å of it and left the other atoms on theirs. Any structure in which whole planes of the film had slid was set aside, even if lower, since these values are for the unfaulted film. The guest may be lower between the atoms, on top of the face, or where a neighbour has filled the site, none of which is sought here, and nor is any barrier.", "known_errors": ["Our check against measurements, mostly quoted ones, had only lone atoms in pure metals, with no halogen and only two on a lattice site. It added the interstitials' zero-point energies. For the deepest H's energy against the enthalpy of solution in the bulk, in 14 cases (H), rev-vdW-DF2 was off by a mean 0.11 eV (24% of their mean size), and by 21% in the changes between them, which met our mark. The first figure is 42% in RPBE, 52% in BEEF-vdW and 23% in r²SCAN+rVV10. For the face's state against the deepest, beside the enthalpy of segregation, in 15 cases (C, S, Si and H), rev-vdW-DF2 was off by a mean 0.29 eV (23% of their mean size), and by 56% in the changes between them, which missed our mark. The first figure is 25% in RPBE, 25% in BEEF-vdW and 30% in r²SCAN+rVV10. Those on a lattice site were off by 0.70 eV (50%) and 0.75 eV (79%), against measurements that we had marked beforehand as weak.", "In random samples, the differences between a case's states and tops moved by a mean 0.01 eV (1% of their mean size) and at most 0.10 eV, in 174 cases, with two more k-points each way in rev-vdW-DF2. Lone atoms' formation energies then moved by a mean 0.01 eV (1% of their mean size) and at most 0.14 eV, in 171 cases. The Bader charges' grid wasn't tested.", "Our DFT code, a second code with its own datasets, differed on the energies between states and tops by a mean 0.02 eV (1% of their mean size) and at most 0.14 eV, in 122 cases, and in r²SCAN+rVV10 by a mean 0.02 eV (1% of their mean size) and at most 0.15 eV, in 122 cases. It didn't repeat the formation energies.", "On lattice sites, a larger slab moved those differences in rev-vdW-DF2 by a mean 0.11 eV (13% of their mean size) and at most 0.53 eV, in 18 cases, and the formation energies by a mean 0.09 eV (5% of their mean size) and at most 0.59 eV, in 20 cases.", "Between the atoms, a larger slab moved those differences in rev-vdW-DF2 by a mean 0.08 eV (4% of their mean size) and at most 0.37 eV, in 9 cases, and the formation energies by a mean 0.05 eV (4% of their mean size) and at most 0.20 eV, in 9 cases.", "With three times the starts, on the same potential, 1 of 119 states and 1 of 15 tops were new or over 0.05 eV lower."], "sites": [{"site_under_the_outermost_atoms_Å": 0.0, "the_guest_lies": "beside or over the vacancy, rather than in it", "formation_energy_eV": {"rev-vdW-DF2": 1.2, "RPBE": 1.26, "BEEF-vdW": 1.05, "r²SCAN+rVV10": 1.08, "range": "0.21 eV, 18% of their mean size", "signs": "agree"}, "energy_over_that_at_4.5_Å_eV": {"rev-vdW-DF2": -1.51, "RPBE": -1.61, "BEEF-vdW": -1.45, "r²SCAN+rVV10": -1.49, "range": "0.16 eV, 11% of their mean size", "signs": "agree"}, "in_rev-vdW-DF2": {"move_off_the_site_Å": 2.22, "height_over_the_clean_face's_outermost_atoms_Å": 1.38, "nearest_neighbours_Å": {"Pd": [2.11, 2.11]}, "bader_charge_e": -0.58, "largest_move_of_a_film_atom_Å": 0.08, "it_and_its_neighbours_Å": "F 0.00 0.00 1.38; Pd 1.43 0.68 -0.02; Pd -1.43 0.68 -0.02"}}, {"site_under_the_outermost_atoms_Å": 2.3, "the_guest_lies": "in the site", "formation_energy_eV": {"rev-vdW-DF2": 2.71, "RPBE": 2.9, "BEEF-vdW": 2.53, "r²SCAN+rVV10": 2.59, "range": "0.37 eV, 14% of their mean size", "signs": "agree"}, "energy_over_that_at_4.5_Å_eV": {"rev-vdW-DF2": 0.0, "RPBE": 0.03, "BEEF-vdW": 0.03, "r²SCAN+rVV10": 0.02, "range": "0.03 eV, of values near zero", "signs": "too near zero to tell"}, "in_rev-vdW-DF2": {"move_off_the_site_Å": 0.21, "height_over_the_clean_face's_outermost_atoms_Å": -2.47, "nearest_neighbours_Å": {"Pd": [2.59, 2.59, 2.59, 2.75, 2.76, 2.76, 2.76, 2.76, 2.76, 2.86, 2.86, 2.86]}, "bader_charge_e": -0.65, "largest_move_of_a_film_atom_Å": 0.09, "it_and_its_neighbours_Å": "F 0.00 0.00 -2.47; Pd 1.38 0.79 -4.51; Pd -1.38 0.79 -4.51; Pd 0.00 -1.60 -4.51; Pd -1.38 2.38 -2.28; Pd 1.38 2.38 -2.28; Pd 2.75 0.00 -2.28; Pd -2.75 0.00 -2.28; Pd -1.37 -2.39 -2.28; Pd 1.37 -2.39 -2.28; Pd -1.37 -0.79 -0.09; Pd 0.00 1.58 -0.08; Pd 1.37 -0.79 -0.08"}}, {"site_under_the_outermost_atoms_Å": 4.5, "the_guest_lies": "in the site", "formation_energy_eV": {"rev-vdW-DF2": 2.7, "RPBE": 2.88, "BEEF-vdW": 2.5, "r²SCAN+rVV10": 2.57, "range": "0.38 eV, 14% of their mean size", "signs": "agree"}, "in_rev-vdW-DF2": {"move_off_the_site_Å": 0.2, "height_over_the_clean_face's_outermost_atoms_Å": -4.7, "nearest_neighbours_Å": {"Pd": [2.6, 2.6, 2.6, 2.75, 2.75, 2.75, 2.75, 2.75, 2.76, 2.86, 2.86, 2.87]}, "bader_charge_e": -0.65, "largest_move_of_a_film_atom_Å": 0.06, "it_and_its_neighbours_Å": "F 0.00 0.00 -4.70; Pd 1.38 0.79 -6.76; Pd -1.38 0.79 -6.76; Pd 0.00 -1.60 -6.76; Pd 1.37 2.38 -4.52; Pd -1.38 2.38 -4.52; Pd -1.37 -2.38 -4.52; Pd 2.75 0.00 -4.52; Pd 1.37 -2.38 -4.52; Pd -2.75 0.00 -4.52; Pd -1.36 -0.79 -2.31; Pd 1.36 -0.79 -2.31; Pd 0.00 1.58 -2.31"}}], "run_times": ["rev-vdW-DF2 single points on a crystal at several volumes in VASP (1 atoms): 374 s on 16 vCPUs (AMD EPYC).", "RPBE single points on a crystal at several volumes in VASP (1 atoms): 25 s on 16 vCPUs (AMD EPYC).", "BEEF-vdW single points on a crystal at several volumes in VASP (1 atoms): 225 s on 16 vCPUs (Intel Xeon).", "r²SCAN+rVV10 single points on a crystal at several volumes in VASP (1 atoms): 84 s on 16 vCPUs (AMD EPYC).", "a search with the learned potential PET-MAD, 4 runs (54 atoms): 36 to 69 s each on 16 vCPUs (AMD EPYC).", "rev-vdW-DF2 relaxation of a slab in VASP, with the learned potential PET-MAD choosing the steps, 6 runs (54 atoms): 638 to 1,950 s each on 16 vCPUs (AMD EPYC).", "rev-vdW-DF2 single point on a slab in VASP, with Bader's charges by critic2, 4 runs (54 atoms): 711 to 831 s each on 16 vCPUs (AMD EPYC, Intel Xeon).", "RPBE, BEEF-vdW and r²SCAN+rVV10 single points on a slab in VASP, 4 runs (54 atoms): 1,892 to 4,615 s each on 16 vCPUs (AMD EPYC).", "rev-vdW-DF2 test for spin in VASP, 4 runs (54 atoms): 1,573 to 1,972 s each on 16 vCPUs (AMD EPYC).", "rev-vdW-DF2 relaxation of a molecule, and its single points in four functionals, in VASP, 2 runs (2 atoms): 132 to 278 s each on 16 vCPUs (AMD EPYC, Intel Xeon)."]}